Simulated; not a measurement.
{"formula": "C22H28N2O6", "space_group": "P-1", "property": "orbital make-up of the electronic states", "method": {"name": "r²SCAN+rVV10, with Löwdin's projections of the states", "program": "our DFT code", "known_error": "In our tests on 61 crystals, our DFT code and VASP agreed within 0.05 eV on a centre and 1 point on a share nine times in ten, but another choice of orbitals often changes a share by 10 to 60% of itself, and typically moves a centre by 0.1 eV, or by 0.3 for an early metal's d and 0.7 for a metal's p."}, "notes": ["Our DFT code projects the states on free atoms' orbitals, made orthogonal by Löwdin's method, and our own script averages over energy, so counts and shares are approximate.", "A shell's centre is the mean energy of the middle 80% of its filled states, over all its element's atoms, and its marks are the means around their 10% and 90% points. Its count includes its share of the bonds, so a formally empty shell has one too.", "What a shell has below the lowest energy that is counted, as in the 2s bands of N, O and F, is left out, so its count can be short.", "Energies are from the valence-band top, and states are counted down to −12 eV. A shell may have gaps between its marks, so its centre is a mean and needn't be a level. Weight in a distant band can pull a mark far out, and the centre too.", "The shares of the highest filled and the lowest empty state are means over any states that are degenerate with them. Those within 0.3 eV can differ, since a flatter band nearby can outweigh that state.", "The rest of the states lies in shells that aren't named, such as most elements' outer s, or in no orbital, as between the atoms.", "The remaining notes are on the crystal's structure and ground state.", "In a crystal of molecules, the gap in r²SCAN+rVV10 was typically 35 to 45% narrower than by G₀W₀ in our tests."], "values": {"filled_shells": {"C 2p": {"electrons_per_atom": 2.8, "centre_eV": -5.1, "lower_mark_eV": -9.4, "upper_mark_eV": -1.3}, "H 1s": {"electrons_per_atom": 0.6, "centre_eV": -6.07, "lower_mark_eV": -10.0, "upper_mark_eV": -3.0}, "O 2p": {"electrons_per_atom": 4.6, "centre_eV": -3.61, "lower_mark_eV": -7.6, "upper_mark_eV": -0.9}, "N 2p": {"electrons_per_atom": 3.9, "centre_eV": -7.52, "lower_mark_eV": -9.4, "upper_mark_eV": -4.0}}, "shares_within_0.3_eV_of_the_valence_band_top_percent": {"C 2p": 66, "O 2p": 27, "H 1s": 6, "the rest": 1}, "shares_within_0.3_eV_of_the_conduction_band_bottom_percent": {"C 2p": 78, "O 2p": 18, "H 1s": 1, "the rest": 3}, "shares_of_the_highest_filled_state_percent": {"C 2p": 64, "O 2p": 29, "H 1s": 7, "the rest": 1}, "shares_of_the_lowest_empty_state_percent": {"C 2p": 78, "O 2p": 17, "H 1s": 1, "the rest": 3}}, "structure": {"cell": {"a": 5.406, "b": 8.91, "c": 10.797, "alpha": 97.07, "beta": 99.69, "gamma": 99.98}, "sites": [["C", "2i", 0.0188, 0.2535, 0.1837], ["C", "2i", 0.0116, 0.5629, 0.2546], ["C", "2i", 0.1234, 0.7047, 0.7272], ["C", "2i", 0.126, 0.5493, 0.6899], ["C", "2i", 0.1519, 0.5185, 0.1643], ["C", "2i", 0.1598, 0.3641, 0.1281], ["C", "2i", 0.27, 0.9697, 0.3444], ["C", "2i", 0.2755, 0.3613, 0.5627], ["C", "2i", 0.3199, 0.322, 0.0329], ["C", "2i", 0.3695, 0.9985, 0.4705], ["C", "2i", 0.4018, 0.9341, 0.2373], ["H", "2i", -0.0111, 0.316, 0.7187], ["H", "2i", -0.0205, 0.8678, 0.8412], ["H", "2i", 0.0398, 0.1324, 0.9345], ["H", "2i", 0.0692, 0.9736, 0.3153], ["H", "2i", 0.083, 0.293, 0.525], ["H", "2i", 0.2317, 0.7915, 0.6845], ["H", "2i", 0.2432, 1.0239, 0.5349], ["H", "2i", 0.2828, 0.083, 0.0302], ["H", "2i", 0.2557, 0.6072, 0.1212], ["H", "2i", 0.3199, 0.138, 0.8886], ["H", "2i", 0.305, 0.3945, 0.9586], ["H", "2i", 0.3663, 0.3131, 0.6427], ["H", "2i", 0.3884, 0.3607, 0.4883], ["H", "2i", 0.522, 0.3382, 0.0777], ["O", "2i", 0.275, 0.9294, 0.1252], ["O", "2i", 0.2651, 0.5191, 0.6004], ["O", "2i", 0.3743, 0.0908, 0.743], ["N", "2i", 0.2376, 0.1595, 0.9694]], "relaxed_in": "r²SCAN+rVV10", "starting_structure": "a measured one from the Crystallography Open Database"}, "ground_state": {"method": "r²SCAN+rVV10", "program": "our DFT code", "energy_above_hull_meV_per_atom": 173, "magnetic_order": "none"}, "notes_on_the_results": {"notes": ["The remaining notes are on the crystal's structure and ground state.", "Its volume ends 10% smaller than in the measured structure from which it began. The calculation leaves out thermal and zero-point expansion."]}, "run_times": {"this_property": ["Our DFT code, r²SCAN+rVV10 single point with density of states (58 atoms, 45 k-points, 462-point k-mesh for the density of states): 1.9 min on 16 vCPUs (AMD EPYC)."]}}